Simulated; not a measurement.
{"formula": "LaInTe2", "space_group": "Amm2", "property": "electric field gradients and quadrupole couplings", "method": {"name": "r²SCAN+rVV10", "program": "dft", "known_error": "In our tests on 74 crystals, 83 quadrupole couplings of various elements lay typically 10% from the measured ones, and within 25% four times in five, though small ones can be far off."}, "notes": ["The gradients are for atoms at rest. Vzz is the tensor's principal value of largest size. A coupling is the size of eQVzz/h, for the isotope's tabulated quadrupole moment Q (Stone, IAEA, INDC(NDS)-0833, 2021). A site's number counts its element's sites in the structure's order.", "Spin–orbit coupling is left out, which can move the gradients at and beside In and Te. In our tests it moved some heavy elements' by next to nothing, and Bi's in Bi₂Se₃ by over half."], "caution": "Some of these results are doubtful; see the notes after them.", "structure": {"cell": {"a": 4.653, "b": 4.427, "c": 12.048}, "sites": [["La", "2a", 0, 0, 0], ["In", "2b", 0.5, 0, 0.1981], ["Te", "2a", 0, 0, 0.7104], ["Te", "2b", 0.5, 0, 0.4344]], "relaxed_in": "r²SCAN+rVV10", "starting_structure": "a calculated one from the Alexandria database"}, "values": {"sites": {"La": {"Vzz_1e21_V_per_m2": 2.08, "asymmetry": 0.31, "isotope": "139La", "quadrupole_coupling_size_MHz": 10.4, "highest_NQR_line_MHz": 2.2}, "In": {"Vzz_1e21_V_per_m2": -13.6, "asymmetry": 0.34, "Vzz_axis": "along c (towards a neighbouring Te)", "isotope": "115In", "quadrupole_coupling_size_MHz": 254, "highest_NQR_line_MHz": 41.9}, "Te1": {"Vzz_1e21_V_per_m2": -10.6, "asymmetry": 0.87}, "Te2": {"Vzz_1e21_V_per_m2": 12.8, "asymmetry": 0.25}}}, "ground_state": {"method": "r²SCAN+rVV10", "program": "dft", "energy_above_hull_meV_per_atom": 0, "magnetic_order": "none"}, "notes_on_the_results": {"notes": ["By Löwdin's projections, In's p orbital along the axis of Vzz holds 0.65 electrons, and the two across it 0.51 each on average. These counts move charge from anions to cations, so they compare only between sites with like neighbours, and to about 0.03 electron. In our tests an imbalance of under 0.2 electron followed the gradient poorly.", "Where the asymmetry is near 1, Vzz's sign and axis say little.", "The remaining notes are on the crystal's structure and ground state.", "In r²SCAN+rVV10, a gap as narrow as this crystal's is often half the real one, or less."]}, "run_times": {"this_property": ["r²SCAN+rVV10 single point with electric field gradients (4 atoms, 324 k-points): 15 s on 4 vCPUs (AMD EPYC).", "r²SCAN+rVV10 single point (4 atoms, 324 k-points): 16 s on 4 vCPUs (AMD EPYC).", "Together these used 2.1 vCPU-minutes."]}}